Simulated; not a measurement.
{"guest": "Sc", "face": "CoAl(110)", "about": "Sc in place of Al, from the face inwards. That bears on whether it gathers at the face of a growing film of CoAl, or is buried in it. The face was cut from the crystal with a = 2.84 Å, with Al and Co outermost. It's the face that NiAl and RhAl have lowest in rev-vdW-DF2, and its surface energy is 5% above that of CoAl's own lowest, (210), at the middle of the film's range of chemical potentials. In r²SCAN+rVV10 a thinner clean slab has a lower magnetic state, which isn't used.", "method": "Plane-wave PAW DFT in VASP 6.6.1, with its usual datasets at 450 eV. rev-vdW-DF2 made the structures, from the proposals of the learned potential PET-MAD. RPBE, BEEF-vdW and r²SCAN+rVV10 are single points on those, with all lengths scaled to each one's own lattice. The face is an ideal one, in a small cell with no other defect, and energies are electronic unless they say otherwise. The slab is Al36Co36, 10.1 Å thick with its lowest 24 atoms held, in a cell of 0.68 nm² by 23.5 Å. Its k-mesh is 3×3 for structures and 4×4 shifted for energies, which are extrapolated from a Gaussian smearing of 0.2 eV, and have a dipole correction. The slab's runs have no spin, and each state was tested for a magnet from one start in rev-vdW-DF2. Against rev-vdW-DF2's, lengths are +1.3% in RPBE, +0.7% in BEEF-vdW, -0.7% in r²SCAN+rVV10. The guest is counted from solid Sc, and the atom that it replaces from solid Al, which needn't be in equilibrium with this compound.", "search": "One Al atom was replaced in each of 3 of its planes. At each site, PET-MAD relaxed 32 starts up to 1.5 Å off the site, and DFT the lowest one or two that stayed within 2.4 Å of it and left the other atoms on theirs. Any structure in which whole planes of the film had slid was set aside, even if lower, since these values are for the unfaulted film. The guest may be lower between the atoms, on top of the face, or where a neighbour has filled the site, none of which is sought here, and nor is any barrier.", "known_errors": ["Our check against measurements, mostly quoted ones, had only lone atoms in pure metals, with no halogen and only two on a lattice site. It added the interstitials' zero-point energies. For the deepest H's energy against the enthalpy of solution in the bulk, in 14 cases (H), rev-vdW-DF2 was off by a mean 0.11 eV (24% of their mean size), and by 21% in the changes between them, which met our mark. The first figure is 42% in RPBE, 52% in BEEF-vdW and 23% in r²SCAN+rVV10. For the face's state against the deepest, beside the enthalpy of segregation, in 15 cases (C, S, Si and H), rev-vdW-DF2 was off by a mean 0.29 eV (23% of their mean size), and by 56% in the changes between them, which missed our mark. The first figure is 25% in RPBE, 25% in BEEF-vdW and 30% in r²SCAN+rVV10. Those on a lattice site were off by 0.70 eV (50%) and 0.75 eV (79%), against measurements that we had marked beforehand as weak.", "In random samples, the differences between a case's states and tops moved by a mean 0.01 eV (1% of their mean size) and at most 0.10 eV, in 174 cases, with two more k-points each way in rev-vdW-DF2. Lone atoms' formation energies then moved by a mean 0.01 eV (1% of their mean size) and at most 0.14 eV, in 171 cases. The Bader charges' grid wasn't tested.", "Our DFT code, a second code with its own datasets, differed on the energies between states and tops by a mean 0.02 eV (1% of their mean size) and at most 0.14 eV, in 122 cases, and in r²SCAN+rVV10 by a mean 0.02 eV (1% of their mean size) and at most 0.15 eV, in 122 cases. It didn't repeat the formation energies.", "On lattice sites, a larger slab moved those differences in rev-vdW-DF2 by a mean 0.11 eV (13% of their mean size) and at most 0.53 eV, in 18 cases, and the formation energies by a mean 0.09 eV (5% of their mean size) and at most 0.59 eV, in 20 cases.", "Between the atoms, a larger slab moved those differences in rev-vdW-DF2 by a mean 0.08 eV (4% of their mean size) and at most 0.37 eV, in 9 cases, and the formation energies by a mean 0.05 eV (4% of their mean size) and at most 0.20 eV, in 9 cases.", "With three times the starts, on the same potential, 1 of 119 states and 1 of 15 tops were new or over 0.05 eV lower."], "sites": [{"site_under_the_outermost_atoms_Å": 0.0, "the_guest_lies": "in the site", "formation_energy_eV": {"rev-vdW-DF2": -0.15, "RPBE": -0.07, "BEEF-vdW": -0.13, "r²SCAN+rVV10": -0.04, "range": "0.11 eV, of values near zero", "signs": "agree"}, "energy_over_that_at_4.1_Å_eV": {"rev-vdW-DF2": -0.77, "RPBE": -0.82, "BEEF-vdW": -0.81, "r²SCAN+rVV10": -0.97, "range": "0.20 eV, 24% of their mean size", "signs": "agree"}, "in_rev-vdW-DF2": {"move_off_the_site_Å": 0.3, "height_over_the_clean_face's_outermost_atoms_Å": 0.3, "nearest_neighbours_Å": {"Co": [2.56, 2.56, 2.59, 2.59, 2.8, 2.8], "Al": [2.91, 2.91, 3.1, 3.1]}, "bader_charge_e": 1.31, "largest_move_of_a_film_atom_Å": 0.1, "it_and_its_neighbours_Å": "Sc 0.00 0.00 0.30; Co 1.40 2.08 -0.22; Co -1.40 -2.08 -0.22; Co -2.42 0.74 -0.21; Co 2.42 -0.74 -0.21; Co -0.48 1.35 -2.11; Co 0.48 -1.35 -2.10; Al -0.96 2.73 0.01; Al 0.96 -2.73 0.01; Al -1.87 -0.66 -2.08; Al 1.87 0.66 -2.08"}}, {"site_under_the_outermost_atoms_Å": 2.1, "the_guest_lies": "in the site", "formation_energy_eV": {"rev-vdW-DF2": 0.58, "RPBE": 0.7, "BEEF-vdW": 0.63, "r²SCAN+rVV10": 0.86, "range": "0.28 eV, 40% of their mean size", "signs": "agree"}, "energy_over_that_at_4.1_Å_eV": {"rev-vdW-DF2": -0.04, "RPBE": -0.05, "BEEF-vdW": -0.05, "r²SCAN+rVV10": -0.07, "range": "0.03 eV, of values near zero", "signs": "agree"}, "in_rev-vdW-DF2": {"move_off_the_site_Å": 0.09, "height_over_the_clean_face's_outermost_atoms_Å": -2.03, "nearest_neighbours_Å": {"Co": [2.45, 2.45, 2.51, 2.51, 2.52, 2.52, 2.58, 2.58], "Al": [2.85, 2.85, 2.89, 2.89, 2.9, 2.9]}, "bader_charge_e": 1.26, "largest_move_of_a_film_atom_Å": 0.15, "it_and_its_neighbours_Å": "Sc 0.00 0.00 -2.03; Co 0.50 -1.41 -0.08; Co -0.50 1.41 -0.08; Co -1.44 -2.06 -2.11; Co 1.44 2.06 -2.11; Co -2.42 0.69 -2.11; Co 2.42 -0.69 -2.11; Co -0.48 1.36 -4.17; Co 0.48 -1.36 -4.17; Al 0.95 -2.69 -2.09; Al -0.95 2.69 -2.09; Al -1.89 -0.67 -4.11; Al 1.89 0.67 -4.11; Al -1.89 -0.67 0.06; Al 1.89 0.67 0.06"}}, {"site_under_the_outermost_atoms_Å": 4.1, "the_guest_lies": "in the site", "formation_energy_eV": {"rev-vdW-DF2": 0.62, "RPBE": 0.75, "BEEF-vdW": 0.68, "r²SCAN+rVV10": 0.93, "range": "0.31 eV, 42% of their mean size", "signs": "agree"}, "in_rev-vdW-DF2": {"move_off_the_site_Å": 0.04, "height_over_the_clean_face's_outermost_atoms_Å": -4.08, "nearest_neighbours_Å": {"Co": [2.51, 2.51, 2.51, 2.51, 2.51, 2.51, 2.54, 2.54], "Al": [2.85, 2.85, 2.86, 2.86, 2.88, 2.88]}, "bader_charge_e": 1.26, "largest_move_of_a_film_atom_Å": 0.11, "it_and_its_neighbours_Å": "Sc 0.00 0.00 -4.08; Co 0.49 -1.37 -2.04; Co -0.49 1.37 -2.04; Co 1.44 2.05 -4.11; Co -1.44 -2.05 -4.11; Co 2.42 -0.69 -4.11; Co -2.42 0.69 -4.11; Co 0.48 -1.37 -6.16; Co -0.48 1.37 -6.16; Al 1.90 0.67 -2.07; Al -1.90 -0.67 -2.07; Al 0.95 -2.69 -4.10; Al -0.95 2.69 -4.10; Al 1.90 0.67 -6.14; Al -1.90 -0.67 -6.14"}}], "run_times": ["rev-vdW-DF2 single points on a crystal at several volumes in VASP, 3 runs (1 to 2 atoms): 338 to 442 s each on 16 vCPUs (AMD EPYC).", "RPBE single points on a crystal at several volumes in VASP, 3 runs (1 to 2 atoms): 19 to 56 s each on 16 vCPUs (AMD EPYC).", "BEEF-vdW single points on a crystal at several volumes in VASP, 3 runs (1 to 2 atoms): 347 to 589 s each on 16 vCPUs (AMD EPYC).", "r²SCAN+rVV10 single points on a crystal at several volumes in VASP, 3 runs (1 to 2 atoms): 83 to 231 s each on 16 vCPUs (AMD EPYC).", "a search with the learned potential PET-MAD, 4 runs (72 atoms): 53 to 66 s each on 16 vCPUs (AMD EPYC, Intel Xeon).", "rev-vdW-DF2 relaxation of a slab in VASP, with the learned potential PET-MAD choosing the steps, 5 runs (72 atoms): 583 to 908 s each on 16 vCPUs (AMD EPYC).", "rev-vdW-DF2 single point on a slab in VASP, with Bader's charges by critic2, 4 runs (72 atoms): 554 to 733 s each on 16 vCPUs (AMD EPYC, Intel Xeon).", "RPBE, BEEF-vdW and r²SCAN+rVV10 single points on a slab in VASP, 4 runs (72 atoms): 2,125 to 3,101 s each on 16 vCPUs (AMD EPYC, Intel Xeon).", "rev-vdW-DF2 test for spin in VASP, 4 runs (72 atoms): 2,331 to 8,477 s each on 16 vCPUs (AMD EPYC, Intel Xeon)."]}